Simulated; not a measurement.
{"formula": "Na4BiH", "space_group": "C2/m", "property": "band gap", "method": {"name": "HSE06, without phonons or spin–orbit coupling, but for the values that name the coupling", "program": "dft", "known_error": "In our tests on 56 compounds of Tl, Pb or Bi, HSE06 without spin–orbit coupling missed the measured gap by 0.5 eV on average, and was usually too wide."}, "notes": ["HSE06's band edges were sought on its k-mesh, at points where the ground state's bands lie at or near their edges, and where its own levels pointed to a narrower gap. So a place that symmetry doesn't fix is usually taken from those bands, and is only rough.", "The change that spin–orbit coupling makes to the gap is from HSE06 made self-consistent with it.", "In our tests on 16 gaps under 4 eV, HSE06 with the coupling was 0.2 eV narrower than measured on average, and it can be 1 eV narrower in an ionic crystal.", "Coordinates of k are in the reciprocal axes of the conventional cell."], "structure": {"cell": {"a": 16.248, "b": 6.778, "c": 5.575, "beta": 101.96}, "sites": [["Na", "4g", 0, 0.2461, 0], ["Na", "4i", 0.1895, 0, 0.1596], ["Na", "8j", 0.1433, 0.2469, 0.6659], ["Bi", "4i", 0.3302, 0, 0.7969], ["H", "4i", 0.0694, 0, 0.8183]], "relaxed_in": "r²SCAN+rVV10", "starting_structure": "a calculated one from the Alexandria database"}, "values": {"band_gap_eV": 1.24, "gap_type": "indirect", "valence_top_at": "Γ", "conduction_bottom_at": "zone-boundary point k = (1, 0, −0.5)", "least_direct_gap_eV": 1.42, "least_direct_gap_at": "near k = (0.02, 0.18, 0)", "band_gap_with_spin_orbit_eV": 0.89, "least_direct_gap_with_spin_orbit_eV": 1.06}, "ground_state": {"method": "r²SCAN+rVV10", "program": "dft", "energy_above_hull_meV_per_atom": 64, "band_gap_eV": 1.09, "band_gap_with_spin_orbit_eV": 0.79, "magnetic_order": "none"}, "run_times": {"this_property": ["HSE06 single point with band energies, 2 runs (12 atoms): 5 s (15 k-points, bands at 3 k-points) and 12 s (60 k-points, bands at 5 k-points) on 16 vCPUs (AMD EPYC).", "HSE06+SOC single point with band energies (12 atoms, 15 k-points, bands at 3 k-points): 33 s on 16 vCPUs (AMD EPYC).", "Together these used 13 vCPU-minutes."]}}